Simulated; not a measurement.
{"formula": "Ag2HgGeTeS3", "space_group": "Cm", "property": "effective masses", "method": {"name": "r²SCAN+rVV10 without spin–orbit coupling or phonons, as the bare bands' conductivity masses, averaged over each edge's carriers at 300 K", "program": "The DFT code and BoltzTraP2 26.3.1"}, "notes": ["A carrier's mass is the harmonic mean over directions.", "The distance to the next band is the least at one k-point, among the states within 0.1 eV of the edge.", "Coordinates of k are in the reciprocal axes of the conventional cell.", "The remaining notes are on the crystal's structure and ground state.", "The ground state's two gaps alone don't show whether spin–orbit coupling has inverted the bands.", "r²SCAN+rVV10 puts Cu's and Ag's filled d levels too high, so such a compound's gap is typically 0.6 to 1.1 eV too narrow, and can close."], "caution": "Some of these results are doubtful; see the notes after them.", "structure": {"cell": {"a": 8.299, "b": 7.958, "c": 7.138, "beta": 124.11}, "sites": [["Ag", "4b", 0, 0.1998, 0], ["Hg", "2a", 0.4426, 0, 0.4773], ["Ge", "2a", 0.9406, 0, 0.4613], ["Te", "2a", 0.314, 0, 0.7558], ["S", "2a", 0.8217, 0, 0.6727], ["S", "4b", 0.3537, 0.2756, 0.2333]], "relaxed_in": "r²SCAN+rVV10", "starting_structure": "a calculated one from the Open Quantum Materials Database"}, "values": {"electron_mass_mₑ": 0.12, "electron_masses_by_direction_mₑ": {"along b": 0.11, "at 4° from c": 0.13, "at 4° from the normal to the bc plane": 0.14}, "electron_density_of_states_mass_mₑ": 0.11, "effective_density_of_conduction_states_at_300_K_per_cm3": 9.6e+17, "conduction_bottom_at": "Γ", "distance_to_the_next_conduction_band_eV": 1.78, "hole_mass_mₑ": 0.77, "hole_masses_by_direction_mₑ": {"along b": 0.35, "at 3° from the normal to the ab plane": 1.4, "at 3° from a": 3.5}, "hole_density_of_states_mass_mₑ": 1.8, "effective_density_of_valence_states_at_300_K_per_cm3": 6.1e+19, "valence_top_at": "near k = (0.67, 0, −0.17)", "distance_to_the_next_valence_band_eV": 0.34}, "ground_state": {"method": "r²SCAN+rVV10", "program": "dft", "energy_above_hull_meV_per_atom": 37, "magnetic_order": "none"}, "notes_on_the_results": {"notes": ["The gap of these bands, 0.23 eV, is well under HSE06's with spin–orbit coupling, 0.80, so a light band's mass is probably too light."], "on_the_method": {"known_error": "These bands' gap is far from HSE06's, which our tests don't cover, and a light band's mass can then be off by a factor of two or more."}}, "run_times": {"this_property": ["r²SCAN+rVV10 single point with band energies, 5 runs (8 atoms, 128 k-points): from 13 s (bands at 72 k-points) to 37 s (bands at 257 k-points) on 16 vCPUs (AMD EPYC), summing to 1.9 min.", "r²SCAN+rVV10 single point with band energies, 2 runs (8 atoms, 128 k-points): 30 s (bands at 1 k-point) and 32 s (bands at 25 k-points) on 4 vCPUs (AMD EPYC).", "BoltzTraP2, band interpolation and Boltzmann transport (8 atoms, 3 bands, 600 irreducible k-points): 35 s on 4 vCPUs (AMD EPYC).", "Together these used 37 vCPU-minutes."]}}